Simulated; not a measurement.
{"formula": "CeIn3Br6", "space_group": "P2_1/c", "property": "electric field gradients and quadrupole couplings", "method": {"name": "r²SCAN+U (U = 1 eV on Ce)", "program": "dft", "known_error": "In our tests on 74 crystals, none a known magnet or with a U, 83 quadrupole couplings lay typically 10% from the measured ones, but small ones can be far off, and in four salts with nearly degenerate d orbitals Fe's Mössbauer splittings were mostly 1.6 to 3 times too large."}, "notes": ["The gradients are for atoms at rest. Vzz is the tensor's principal value of largest size. A coupling is the size of eQVzz/h, for the isotope's tabulated quadrupole moment Q (Stone, IAEA, INDC(NDS)-0833, 2021). A site's number counts its element's sites in the structure's order.", "Spin–orbit coupling is left out, which can move the gradients at and beside Ce and In. In our tests it moved some heavy elements' by next to nothing, and Bi's in Bi₂Se₃ by over half.", "The gradients are those of the magnetic state, whose order, uneven filling of the orbitals or slight distortion can give a site a gradient or an asymmetry that the structure's symmetry forbids. Where it makes a site's atoms differ, the largest is given. An NQR line leaves out the hyperfine field of that order, which would split it.", "The remaining notes are on the crystal's structure and ground state.", "In our tests on UO₂, CeO₂ and CeF₃, the gap in r²SCAN+U was about 1 to 3 eV too narrow (against the measured gaps in Chen and Kaltsoyannis, J. Phys. Chem. C 126, 11426, 2022; Lukens et al., Chemical Science, 2023; and Itoh et al., Journal of Luminescence, 2009).", "r²SCAN+U can choose the wrong magnetic order, or give one to a crystal that really has none."], "caution": "Some of these results are doubtful; see the notes after them.", "structure": {"cell": {"a": 7.631, "b": 8.746, "c": 12.91, "beta": 120.7}, "sites": [["Ce", "2a", 0, 0, 0], ["In", "2d", 0.5, 0, 0.5], ["In", "4e", 0.3036, 0.0843, 0.7695], ["Br", "4e", 0.0818, 0.0684, 0.2426], ["Br", "4e", 0.2375, 0.7185, 0.0831], ["Br", "4e", 0.3691, 0.1607, 0.0446]], "relaxed_in": "r²SCAN+U (U = 1 eV on Ce)", "starting_structure": "a calculated one from the Alexandria database"}, "values": {"sites": {"Ce": {"Vzz_1e21_V_per_m2": null}, "In1": {"Vzz_1e21_V_per_m2": 2.04, "asymmetry": 0.78, "isotope": "115In", "quadrupole_coupling_size_MHz": 38.1, "highest_NQR_line_MHz": 6.02}, "In2": {"Vzz_1e21_V_per_m2": 1.76, "asymmetry": 0.65, "isotope": "115In", "quadrupole_coupling_size_MHz": 32.9, "highest_NQR_line_MHz": 5.3}, "Br1": {"Vzz_1e21_V_per_m2": -7.4, "asymmetry": 0.48, "Vzz_axis": "at 75° to its shortest bond (to Ce)", "isotope": "79Br", "quadrupole_coupling_size_MHz": 55.2, "highest_NQR_line_MHz": 28.6}, "Br2": {"Vzz_1e21_V_per_m2": 7.59, "asymmetry": 0.44, "Vzz_axis": "towards a neighbouring Ce", "isotope": "79Br", "quadrupole_coupling_size_MHz": 56.6, "highest_NQR_line_MHz": 29.2}, "Br3": {"Vzz_1e21_V_per_m2": 4.21, "asymmetry": 0.65, "Vzz_axis": "at 32° to its shortest bond (to Ce)", "isotope": "79Br", "quadrupole_coupling_size_MHz": 31.4, "highest_NQR_line_MHz": 16.8}}}, "ground_state": {"method": "r²SCAN+U", "program": "dft", "energy_above_hull_meV_per_atom": 35, "magnetic_order": "ferromagnetic", "kind_of_order_is_decided_in_this_method": false}, "notes_on_the_results": {"notes": ["In 10²¹ V/m², Vzz comes out as −1.76 (asymmetry 0.96) at Ce. That isn't given as a value, since the f shell may be partly filled, and this calculation can't be relied on for which of its orbitals are filled.", "By Löwdin's projections, Br1's p orbital along the axis of Vzz holds 1.85 electrons, and the two across it 1.76 each on average; Br2's p orbital along the axis of Vzz holds 1.73 electrons, and the two across it 1.84 each on average; Br3's p orbital along the axis of Vzz holds 1.75 electrons, and the two across it 1.81 each on average. These counts move charge from anions to cations, so they compare only between sites with like neighbours, and to about 0.03 electron. In our tests an imbalance of under 0.2 electron followed the gradient poorly.", "Where the asymmetry is near 1, Vzz's sign and axis say little.", "The remaining notes are on the crystal's structure and ground state.", "The magnetic order is undecided, since the lowest states are too close to rank with confidence. The spins lie 7.6 Å or more apart and hardly couple, so they would be paramagnetic at all but the lowest temperatures.", "The electrons with a U may settle in several states, and this is the lowest that a search found in this cell."]}, "run_times": {"this_property": ["r²SCAN+U single point with electric field gradients (20 atoms, 60 k-points, spin-polarised): 72 s on 16 vCPUs (Intel Xeon).", "r²SCAN+U single point (20 atoms, 60 k-points, spin-polarised): 1.9 min on 16 vCPUs (Intel Xeon).", "Together these used 49 vCPU-minutes."]}}